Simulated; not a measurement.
{"formula": "DyNiSb", "space_group": "F-43m", "property": "the f ion's valence, multiplet and levels, and the gap that they leave", "method": {"name": "the Hubbard-I limit, starting from the crystal as relaxed in r²SCAN", "program": "Elk 10.2.4; Quantum ESPRESSO 7.5 for the free ion's tabulated level and orbital", "run_in": "PBEsol", "as_run": ["Hubbard-I limit, from all-electron PBEsol without spin in Elk, with Dy's 4f electrons held in its core. The model omits their mixing with the bands, and their crystal field. The count is changed on every Dy at once, so a dilute one's levels may differ."], "by_quantity": ["effective moment of the f ion: the free ion's multiplets, at 300 K", "position of the lowest empty 4f level, valence of the f ion: Hubbard-I limit"], "in_general": "All-electron PBEsol holds the f electrons in the core. Half an electron more or fewer gives the energy to gain or lose one. The free ion's multiplets are added, scaled to the lanthanides' measured spectra and ionisation energies (NIST). Mixing, crystal field and relaxation are left out. The loss energy is within 0.4 eV of EuO's and Ce₂O₃'s measured gaps, the gain energy 1 eV under Eu₂O₃'s (arXiv:1203.6771, cond-mat/0503667). Elk gives the crystal's levels, Quantum ESPRESSO the free ion's level and orbital, and TRIQS its multiplets. Our own scripts integrate the orbital's repulsion, add these up and choose the valence.", "caveats": ["PBEsol puts the filled bands too high.", "The f level, and any gap that it sets, moves by about 0.3 eV with the size of the sphere in which the f electrons are held.", "Our PAW files hold the 4f electrons of Dy in the core, as those of a trivalent ion, so its 4f moments and levels are left out unless a method treats that shell by name."]}, "notes": ["Hubbard-I limit, from all-electron PBEsol without spin in Elk, with Dy's 4f electrons held in its core. The model omits their mixing with the bands, and their crystal field. The count is changed on every Dy at once, so a dilute one's levels may differ."], "values": {"f_ion's_valence_in_the_Hubbard-I_limit": 3, "energy_to_lift_an_f_electron_into_the_empty_bands_in_the_Hubbard-I_limit_in_eV": 4.5, "energy_to_bring_an_electron_from_the_filled_bands_into_the_f_shell_in_the_Hubbard-I_limit_in_eV": 2.9, "gap_in_the_Hubbard-I_limit_where_it_is_zero_or_a_4f_level_sets_it_in_eV": null, "PBEsol_gap_of_the_bands_other_than_f_at_the_valence_in_the_Hubbard-I_limit_in_eV": 0.3, "free_f_ion's_effective_moment_at_300_K_in_μB": 10.6}, "structure": {"cell": {"a": 6.309}, "sites": [["Dy", "4a", 0, 0, 0], ["Ni", "4c", 0.25, 0.25, 0.25], ["Sb", "4b", 0.5, 0.5, 0.5]], "relaxed_in": "r²SCAN", "starting_structure": "a measured one from the Crystallography Open Database"}, "notes_on_the_results": {"notes": ["Dy is trivalent here, with nine 4f electrons. For each Dy, it would cost 4.5 eV to lift one into the empty bands and 2.9 eV to bring one in from the filled bands.", "With trivalent Dy, the other bands have a gap of 0.3 eV, which PBEsol usually makes 1 to 2 eV too small. PBEsol puts the filled bands too high. With Eu³⁺ filling the cells of 15 hosts, the cost of gaining an electron came out 0.2 to 2 eV under the peak of its charge-transfer absorption in them (Dorenbos, J. Mater. Chem. C 11, 8129, 2023), and least so beside Ti, V or S. The 4f levels lie outside that gap, though they may lie just inside the true one.", "Before rounding, the two costs add up to 7.4 eV. Of that, 0.3 eV is the bands' gap, and −0.7 eV comes from Hund's rules and spin–orbit coupling. The other 7.8 eV is mostly the screened repulsion U between evenly spread 4f electrons, and partly the Fermi level's shift as the other bands fill or empty.", "The free ion's ground multiplet is ⁶H15/2, with g = 1.32 and a saturated moment of 9.9 μB, and the next lies 439 meV higher. Its effective moment at 300 K is 10.6 μB.", "Leaving the ion in an excited multiplet gives further strong peaks, which cost up to 5.1 eV more in photoemission (3.2 for the strongest peak), and up to 2.7 eV more in inverse photoemission."]}, "run_times": {"this_calculation": ["Elk, PBEsol all-electron ground state with f electrons in the core, 3 runs (3 atoms): 23 to 26 s each on 4 vCPUs (AMD EPYC), summing to 75 s."]}}